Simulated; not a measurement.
{"material": "amorphous SiO₂/largely crystalline HfO₂ with an oxide layer of Nb, at 10.9×10¹⁴ cations/cm²", "family": "thinner and thicker dipole layers between amorphous silica and largely crystalline hafnia", "design": {"dopant": "Nb", "codopant": null, "share": 50, "cations": 12}, "added_cations_1e14_per_cm2": {"Nb": 10.88}, "method": "Learned potentials made this structure. NEP89 quenched the two films, and PET-MAD relaxed them, and then, with every mass set to 25 u, melted the middle of the stack at 5000 K, held it at 3200 K for 4.5 ps, cooled it to 1400 K in 9 ps and then to 100 K, and relaxed it. r²SCAN at 500 eV (PAW, Γ point, dipole correction) then relaxed it for up to 12 steps, towards 0.12 eV/Å. Atoms tagged 0 stayed where the potentials put them, and those tagged 2 moved as one body. The undoped stacks' and crystalline oxides' values were calculated beforehand in the DFT code, with the same PAW files. A threshold shift is the vacuum step of a blank, which is the same stack with a layer of HfO₂, less this stack's. The blank's layer has as many cations as this one. What HSE06 adds to the blank is taken from a blank with eight. No cell was tested for whether bonds still join the silica to the hafnia.", "check_against_measurements": "At this dose the method failed its check. With La, Al and Y, mean shifts from the blank were 0.37 V off, where predicting no shift gives 0.29, though the three came out in the measured order. From the stack with no layer, which wasn't the check's zero, they were 0.20 V off. The measured values were interpolated or scaled from other doses, and the other elements and quantities are unchecked at this one. No measured shift was compared for Nb.", "limits": "There is no silicon channel, gate metal or fixed charge, and the layer was put at the interface by hand. The potentials have no explicit long-range electrostatics. PET-MAD's energies favour large dipoles more than r²SCAN's do, so it probably exaggerates differences between layers. The slab's free faces can set its gap. The melt's height is fixed by an assumed volume for each oxide, which the added thickness mostly repeats.", "note": "This is one small glass. Its step scatters from glass to glass by 0.6 to 1.2 V, depending on the layer, so only the mean of many is a prediction. A state's shares are as the DFT code divides it among the atoms, and another division would give other shares.", "zero_of_the_shifts": "The blank only adds HfO₂ to HfO₂, which should shift nothing, yet its vacuum step lies 0.41 ± 0.05 V from that of the stack with no layer, for an unknown cause. So the zero of these shifts is unsure by about that much, and those from the blank were mostly more negative than the measured ones.", "threshold_shift_of_all_cells_V": {"mean": -0.447, "standard_error": 0.063, "cells": 127, "mean_from_the_stack_with_no_layer": -0.03}, "r2SCAN": {"vacuum_step_hafnia_less_silica_eV": -1.411, "slab_gap_eV": 2.658, "highest_filled_state_shares": {"Si": 0.05, "O": 0.95, "Hf": 0.0, "Nb": 0.0}, "lowest_empty_state_shares": {"Si": 0.0, "O": 0.35, "Hf": 0.02, "Nb": 0.63}, "threshold_shift_V": -0.312, "largest_force_left_eV_per_angstrom": 0.109, "dopants": {"Nb": {"effective_coordination_number": 5.18, "oxygen_bond_angstrom": 1.949, "share_of_its_oxygens_on_Si": 0.2, "share_of_its_oxygens_on_Hf": 0.45}}, "Si_O_Si_bridges": 44, "oxygens_on_one_Si": 9, "O_O_bonds": 0}, "structure_from_the_learned_potentials": {"cell_angstrom": [10.5, 10.5, 32.0], "elements": "Si Si O O Si O O Si O Si Si Si O O O O Si Si O O O O Si O O O O O Si O Si O O O O O Si O Si O Si O O O O O O O O O Si O Si Si Si Si O Si O O O O O Si Si O O O O O O Si O O O O O O Hf O O O O O Hf O O Hf O Hf O O Hf O O O Hf Hf O Hf Hf O O Hf O O O O Hf Hf O Hf Hf Hf O O O O Hf O O O O O O O Hf O Hf Hf O O Hf O O O O Hf Hf Hf O Hf O O O Nb Nb Nb Nb O O O O O O O O Nb Nb O Nb O O O O O O O O O Nb Nb Nb O O O Nb O O O O O Nb O O O", "tags": "100111101110010111010010101001011010100111000111111010001110000100111010112212212112222221111121121222211212222121211112221111112122212121211122111111111111111111111111111111111111111111", "positions_angstrom": [[7.861, 3.601, 12.944], [10.06, 7.42, 6.598], [2.42, 7.739, 7.736], [3.759, 7.908, 10.028], [7.509, 9.525, 16.074], [0.414, 3.438, 9.707], [5.8, 6.293, 9.519], [6.4, 3.985, 7.144], [5.408, 10.34, 10.693], [2.526, 10.309, 12.38], [7.947, 0.588, 12.486], [7.18, 6.887, 6.292], [9.618, 8.591, 7.65], [2.423, 0.984, 13.489], [2.889, 2.609, 8.66], [0.379, 9.676, 10.142], [10.47, 3.972, 11.173], [7.012, 5.178, 9.643], [6.654, 5.325, 6.202], [10.493, 5.583, 11.382], [2.307, 5.9, 5.94], [6.117, 7.909, 5.561], [4.959, 6.991, 10.732], [0.992, 3.598, 7.134], [4.058, 4.06, 10.312], [8.722, 7.001, 5.732], [9.573, 7.982, 11.567], [6.251, 1.048, 8.708], [8.091, 9.01, 8.014], [4.672, 5.846, 11.848], [3.432, 8.661, 8.586], [2.34, 0.581, 10.937], [8.175, 0.425, 15.494], [0.709, 1.144, 8.582], [6.439, 4.052, 10.61], [4.889, 4.062, 7.714], [9.123, 6.453, 11.523], [2.571, 5.163, 8.415], [4.986, 8.916, 6.186], [10.237, 0.209, 18.447], [1.556, 0.135, 9.552], [9.406, 10.398, 12.421], [0.806, 8.001, 5.694], [0.138, 6.085, 7.359], [6.625, 2.439, 6.563], [10.217, 7.716, 18.655], [7.633, 1.136, 10.996], [5.29, 2.705, 20.691], [1.09, 3.392, 12.199], [8.255, 6.041, 10.23], [5.125, 4.256, 11.628], [2.778, 10.134, 8.579], [10.398, 9.335, 11.666], [1.266, 2.675, 8.469], [3.678, 4.028, 8.78], [6.469, 0.862, 7.083], [5.843, 8.014, 11.659], [5.456, 9.51, 12.076], [8.963, 3.593, 11.72], [7.447, 4.266, 8.343], [7.717, 10.283, 7.027], [4.834, 8.659, 7.792], [3.55, 8.438, 5.499], [6.777, 0.252, 9.956], [1.484, 5.181, 7.189], [7.299, 7.582, 7.777], [4.059, 3.284, 12.577], [7.739, 9.506, 9.514], [6.694, 10.14, 12.953], [5.354, 0.035, 6.158], [3.96, 9.614, 12.681], [2.321, 7.546, 6.121], [7.938, 5.878, 20.953], [1.968, 6.63, 17.82], [3.636, 4.29, 26.45], [6.081, 7.784, 26.497], [7.9, 9.659, 20.872], [6.401, 6.032, 24.685], [7.518, 0.784, 24.965], [8.961, 6.198, 17.262], [3.68, 6.029, 24.489], [7.806, 0.808, 22.782], [2.448, 7.717, 22.849], [8.934, 9.532, 24.488], [7.518, 4.283, 24.971], [8.888, 7.785, 26.446], [3.635, 0.785, 26.44], [2.269, 7.781, 24.967], [6.076, 0.78, 26.49], [9.158, 2.241, 19.022], [5.063, 0.782, 22.351], [10.482, 2.522, 14.774], [9.169, 9.605, 22.453], [10.291, 4.168, 22.471], [8.882, 0.786, 26.442], [5.392, 6.047, 20.899], [4.878, 9.514, 18.316], [10.182, 6.032, 26.074], [7.778, 7.828, 22.779], [2.269, 4.284, 24.971], [4.934, 9.53, 26.069], [6.4, 2.534, 24.683], [1.154, 9.533, 24.687], [6.503, 4.317, 21.153], [2.448, 9.411, 20.951], [6.08, 4.279, 26.501], [2.697, 2.351, 20.845], [8.928, 2.538, 24.489], [4.932, 6.031, 26.077], [2.266, 0.784, 24.97], [3.679, 2.54, 24.49], [9.34, 5.848, 22.455], [7.521, 7.782, 24.971], [3.905, 2.665, 22.418], [1.15, 6.032, 24.68], [10.371, 2.044, 20.523], [0.666, 5.034, 16.382], [4.632, 7.609, 18.856], [9.227, 2.489, 22.357], [8.886, 4.29, 26.447], [3.682, 9.53, 24.484], [1.149, 2.533, 24.68], [2.559, 0.764, 22.816], [10.405, 0.738, 22.594], [8.468, 4.12, 14.382], [7.768, 4.225, 22.824], [1.398, 0.758, 21.064], [5.429, 9.414, 20.582], [10.181, 9.532, 26.076], [3.84, 5.982, 22.347], [0.831, 7.78, 26.497], [0.825, 0.784, 26.498], [4.931, 2.533, 26.076], [3.64, 4.402, 19.541], [0.829, 4.28, 26.497], [2.658, 4.328, 22.848], [3.638, 7.783, 26.439], [3.972, 9.56, 22.352], [10.18, 2.533, 26.074], [6.536, 7.734, 21.157], [5.13, 4.309, 22.648], [6.373, 0.871, 20.758], [6.405, 9.531, 24.677], [8.928, 6.034, 24.488], [0.747, 8.781, 16.485], [8.163, 6.423, 14.816], [3.522, 6.11, 18.69], [0.263, 7.002, 16.874], [6.092, 4.384, 17.229], [2.155, 0.887, 19.016], [9.406, 4.301, 19.15], [10.386, 6.403, 20.674], [7.336, 3.009, 16.526], [4.478, 5.482, 17.202], [1.618, 1.139, 16.236], [8.233, 6.233, 12.896], [7.837, 2.592, 20.729], [8.891, 9.435, 19.097], [1.094, 3.28, 16.314], [8.483, 9.102, 17.292], [8.718, 2.296, 15.43], [2.156, 3.162, 17.849], [9.951, 6.85, 15.061], [7.567, 8.232, 15.04], [6.315, 4.0, 12.905], [4.879, 2.964, 17.66], [4.834, 0.854, 19.182], [9.812, 2.535, 17.101], [6.788, 5.589, 15.815], [3.18, 9.539, 17.422], [3.583, 2.484, 19.025], [8.987, 6.105, 19.204], [1.476, 10.364, 17.432], [4.988, 7.829, 22.588], [7.79, 0.662, 18.992], [10.403, 7.768, 22.72], [1.22, 7.804, 21.287], [7.955, 1.947, 13.413], [1.28, 9.28, 12.537], [2.521, 3.56, 14.986], [7.728, 7.744, 19.361], [2.613, 6.59, 20.66], [2.466, 2.838, 13.306], [10.439, 9.37, 20.714], [6.043, 9.683, 16.732], [6.82, 4.778, 18.857]]}, "structure_after_r2SCAN": {"cell_angstrom": [10.5, 10.5, 32.0], "elements": "Si Si O O Si O O Si O Si Si Si O O O O Si Si O O O O Si O O O O O Si O Si O O O O O Si O Si O Si O O O O O O O O O Si O Si Si Si Si O Si O O O O O Si Si O O O O O O Si O O O O O O Hf O O O O O Hf O O Hf O Hf O O Hf O O O Hf Hf O Hf Hf O O Hf O O O O Hf Hf O Hf Hf Hf O O O O Hf O O O O O O O Hf O Hf Hf O O Hf O O O O Hf Hf Hf O Hf O O O Nb Nb Nb Nb O O O O O O O O Nb Nb O Nb O O O O O O O O O Nb Nb Nb O O O Nb O O O O O Nb O O O", "tags": "100111101110010111010010101001011010100111000111111010001110000100111010112212212112222221111121121222211212222121211112221111112122212121211122111111111111111111111111111111111111111111", "positions_angstrom": [[7.99, 3.464, 13.003], [10.06, 7.42, 6.598], [2.42, 7.739, 7.736], [3.787, 7.863, 10.013], [7.962, 9.352, 16.145], [0.45, 3.41, 9.725], [5.84, 6.228, 9.527], [6.4, 3.985, 7.144], [5.433, 10.315, 10.703], [2.568, 10.214, 12.351], [7.991, 0.494, 12.489], [7.18, 6.887, 6.292], [9.618, 8.591, 7.65], [2.514, 0.871, 13.488], [2.889, 2.609, 8.66], [0.391, 9.641, 10.116], [10.564, 3.9, 11.215], [7.038, 5.11, 9.679], [6.654, 5.325, 6.202], [10.584, 5.508, 11.406], [2.307, 5.9, 5.94], [6.117, 7.909, 5.561], [4.985, 6.932, 10.724], [0.992, 3.598, 7.134], [4.082, 4.074, 10.305], [8.722, 7.001, 5.732], [9.621, 7.898, 11.528], [6.251, 1.048, 8.708], [8.091, 9.01, 8.014], [4.762, 5.783, 11.87], [3.432, 8.661, 8.586], [2.348, 0.535, 10.94], [8.568, 0.246, 15.509], [0.709, 1.144, 8.582], [6.47, 3.937, 10.598], [4.889, 4.062, 7.714], [9.212, 6.358, 11.565], [2.571, 5.163, 8.415], [4.986, 8.916, 6.186], [10.746, -0.087, 18.514], [1.553, 0.125, 9.545], [9.448, 10.308, 12.396], [0.806, 8.001, 5.694], [0.138, 6.085, 7.359], [6.625, 2.439, 6.563], [10.681, 7.457, 18.713], [7.647, 1.106, 11.029], [5.76, 2.445, 20.77], [1.213, 3.325, 12.214], [8.274, 5.931, 10.328], [5.192, 4.188, 11.63], [2.778, 10.134, 8.579], [10.435, 9.254, 11.633], [1.266, 2.675, 8.469], [3.678, 4.028, 8.78], [6.469, 0.862, 7.083], [5.897, 7.957, 11.614], [5.5, 9.439, 12.056], [9.074, 3.479, 11.762], [7.447, 4.266, 8.343], [7.717, 10.283, 7.027], [4.834, 8.659, 7.792], [3.55, 8.438, 5.499], [6.79, 0.253, 9.959], [1.484, 5.181, 7.189], [7.299, 7.582, 7.777], [4.195, 3.126, 12.521], [7.752, 9.511, 9.513], [6.739, 10.049, 12.954], [5.354, 0.035, 6.158], [3.993, 9.5, 12.641], [2.321, 7.546, 6.121], [8.415, 5.637, 21.019], [2.413, 6.403, 17.875], [4.109, 4.021, 26.505], [6.554, 7.516, 26.552], [8.386, 9.391, 20.932], [6.874, 5.764, 24.74], [7.991, 0.516, 25.02], [9.367, 6.018, 17.307], [4.153, 5.761, 24.544], [8.266, 0.552, 22.818], [2.925, 7.452, 22.899], [9.408, 9.263, 24.544], [7.991, 4.015, 25.026], [9.362, 7.516, 26.501], [4.108, 0.517, 26.496], [2.742, 7.513, 25.022], [6.549, 0.511, 26.545], [9.605, 1.986, 19.049], [5.533, 0.514, 22.418], [10.858, 2.355, 14.783], [9.656, 9.336, 22.51], [10.768, 3.894, 22.526], [9.356, 0.518, 26.497], [5.868, 5.796, 20.978], [5.354, 9.26, 18.417], [10.656, 5.764, 26.129], [8.261, 7.571, 22.838], [2.742, 4.015, 25.026], [5.407, 9.262, 26.124], [6.873, 2.266, 24.738], [1.628, 9.264, 24.742], [6.976, 4.067, 21.215], [2.916, 9.141, 20.996], [6.553, 4.011, 26.556], [3.16, 2.096, 20.912], [9.401, 2.269, 24.544], [5.405, 5.762, 26.132], [2.739, 0.516, 25.025], [4.152, 2.272, 24.546], [9.825, 5.574, 22.514], [7.994, 7.513, 25.026], [4.376, 2.404, 22.48], [1.623, 5.763, 24.735], [10.82, 1.771, 20.541], [1.042, 4.777, 16.537], [5.077, 7.344, 18.916], [9.697, 2.225, 22.399], [9.36, 4.021, 26.502], [4.155, 9.261, 24.54], [1.622, 2.264, 24.735], [3.023, 0.49, 22.862], [10.87, 0.475, 22.631], [8.722, 3.916, 14.41], [8.249, 3.961, 22.873], [1.872, 0.504, 21.093], [5.911, 9.159, 20.639], [10.655, 9.263, 26.131], [4.311, 5.714, 22.402], [1.304, 7.512, 26.552], [1.298, 0.516, 26.554], [5.404, 2.264, 26.131], [4.121, 4.154, 19.626], [1.303, 4.012, 26.552], [3.133, 4.068, 22.895], [4.112, 7.515, 26.494], [4.436, 9.298, 22.408], [10.653, 2.264, 26.129], [7.012, 7.47, 21.23], [5.603, 4.049, 22.707], [6.858, 0.621, 20.856], [6.878, 9.262, 24.732], [9.402, 5.766, 24.544], [1.225, 8.541, 16.537], [8.548, 6.252, 14.925], [3.953, 5.86, 18.755], [0.703, 6.778, 16.916], [6.56, 4.173, 17.33], [2.62, 0.658, 19.064], [9.865, 4.049, 19.173], [10.86, 6.135, 20.73], [7.876, 2.825, 16.692], [4.916, 5.211, 17.284], [2.083, 0.931, 16.288], [8.465, 6.111, 13.011], [8.303, 2.349, 20.761], [9.361, 9.168, 19.149], [1.526, 3.039, 16.412], [8.981, 8.899, 17.317], [9.109, 2.129, 15.424], [2.684, 2.921, 17.872], [10.368, 6.602, 15.11], [7.982, 8.061, 15.113], [6.469, 3.935, 12.918], [5.399, 2.712, 17.775], [5.286, 0.601, 19.265], [10.286, 2.245, 17.125], [7.19, 5.4, 15.925], [3.668, 9.319, 17.498], [4.071, 2.242, 19.104], [9.435, 5.844, 19.248], [1.967, 10.127, 17.464], [5.469, 7.58, 22.65], [8.265, 0.38, 19.053], [10.893, 7.507, 22.793], [1.686, 7.536, 21.343], [8.079, 1.81, 13.476], [1.322, 9.187, 12.496], [2.812, 3.424, 14.968], [8.184, 7.5, 19.401], [3.08, 6.328, 20.715], [2.598, 2.716, 13.294], [10.911, 9.078, 20.765], [6.518, 9.491, 16.844], [7.296, 4.607, 18.943]]}, "run_times": ["melt and quench of 2 cells with the learned potential PET-MAD, 64 runs (186 atoms): 3,165 to 6,610 s each on 4 vCPUs (AMD EPYC, Intel Xeon).", "r²SCAN relaxation, 128 runs (186 atoms): 113 to 1,153 s each on 16 vCPUs (AMD EPYC, Intel Xeon).", "HSE06 single point, 4 runs (186 atoms): 591 to 1,228 s each on 16 vCPUs (AMD EPYC, Intel Xeon)."]}